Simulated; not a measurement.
{"formula": "C13H13BrN2O4", "space_group": "P-1", "property": "effective masses", "method": {"name": "r²SCAN+rVV10 without spin–orbit coupling or phonons, as the bare bands' conductivity masses, averaged over each edge's carriers at 300 K", "program": "The DFT code and BoltzTraP2 26.3.1"}, "notes": ["A carrier's mass is the harmonic mean over directions.", "The distance to the next band is the least at one k-point, among the states within 0.1 eV of the edge.", "A density-of-states mass gives the effective density of states at 300 K, and can lie under the conductivity mass where a band isn't parabolic.", "Values are capped at 50 mₑ. A heavier mass is only rough, and the interpolation's noise can make it far too light.", "Coordinates of k are in the reciprocal axes of the conventional cell.", "The remaining notes are on the crystal's structure and ground state.", "In a crystal of molecules, the gap in r²SCAN+rVV10 was typically 35 to 45% narrower than by G₀W₀ in our tests."], "structure": {"cell": {"a": 8.475, "b": 9.09, "c": 9.323, "alpha": 79.12, "beta": 64.31, "gamma": 77.49}, "sites": [["C", "2i", 0.0281, 0.2192, 0.192], ["C", "2i", 0.1292, 0.3181, 0.8959], ["C", "2i", 0.1378, 0.3135, 0.0427], ["C", "2i", 0.1482, 0.1069, 0.2573], ["C", "2i", 0.17, 0.1217, 0.3884], ["C", "2i", 0.2227, 0.4129, 0.7646], ["C", "2i", 0.2467, 0.4015, 0.0557], ["C", "2i", 0.247, 0.973, 0.1733], ["C", "2i", 0.298, 0.0183, 0.4459], ["C", "2i", 0.3261, 0.5014, 0.7823], ["C", "2i", 0.3421, 0.4952, 0.9255], ["C", "2i", 0.3944, 0.8746, 0.209], ["C", "2i", 0.4552, 0.9491, 0.3051], ["H", "2i", 0.0168, 0.944, 0.8824], ["H", "2i", 0.0545, 0.7033, 0.7178], ["H", "2i", 0.0477, 0.2487, 0.8835], ["H", "2i", 0.2167, 0.418, 0.6501], ["H", "2i", 0.2267, 0.8043, 0.9358], ["H", "2i", 0.2307, 0.9299, 0.5357], ["H", "2i", 0.2556, 0.3973, 0.1691], ["H", "2i", 0.3425, 0.0816, 0.506], ["H", "2i", 0.3481, 0.7676, 0.274], ["H", "2i", 0.4232, 0.5668, 0.9342], ["H", "2i", 0.459, 0.1354, 0.6506], ["H", "2i", 0.5031, 0.8446, 0.0957], ["H", "2i", 0.469, 0.9614, 0.7713], ["O", "2i", 0.0911, 0.8524, 0.8316], ["O", "2i", 0.2843, 0.8099, 0.006], ["O", "2i", 0.3708, 0.6368, 0.5365], ["O", "2i", 0.4705, 0.3326, 0.3444], ["N", "2i", 0.1921, 0.9421, 0.0746], ["N", "2i", 0.4158, 0.6086, 0.6489], ["Br", "2i", 0.0328, 0.2826, 0.5169]], "relaxed_in": "r²SCAN+rVV10", "starting_structure": "a measured one from the Crystallography Open Database"}, "values": {"electron_mass_mₑ": 34, "electron_masses_by_direction_mₑ": {"at 15° from [01−1]": 18, "at 16° from [1−1−1]": 44, "at 16° from [111]": "over 50"}, "electron_density_of_states_mass_mₑ": 13, "effective_density_of_conduction_states_at_300_K_per_cm3": 1.2e+21, "conduction_bottom_at": "zone-boundary point k = (0, 0.5, 0)", "distance_to_the_next_conduction_band_eV": 0.16, "hole_mass_mₑ": 20, "hole_masses_by_direction_mₑ": {"at 2° from b": 7.3, "at 14° from the normal to the ab plane": "over 50", "at 19° from a": "over 50"}, "hole_density_of_states_mass_mₑ": 13, "effective_density_of_valence_states_at_300_K_per_cm3": 1.2e+21, "valence_top_at": "zone-boundary point k = (0, 0, 0.5)", "distance_to_the_next_valence_band_eV": 0.0}, "ground_state": {"method": "r²SCAN+rVV10", "program": "dft", "energy_above_hull_meV_per_atom": 396, "magnetic_order": "none"}, "notes_on_the_results": {"notes": ["Electrons, whose edge lies at the zone-boundary point k = (0, 0.5, 0): 18.1 mₑ at 15° from [01−1], 44.2 at 16° from [1−1−1] and 87 at 16° from [111], with a harmonic mean of 33.6. Their density-of-states mass, with all bands and valleys, is 13.0 mₑ. At the edge's own wavevector, the next band lies 0.25 eV higher. Among the states within 0.1 eV of the edge, that vertical distance falls to about 0.16 eV.", "Holes, whose edge lies at the zone-boundary point k = (0, 0, 0.5): 7.35 mₑ at 2° from b, 77 at 14° from the normal to the ab plane and 220 at 19° from a, with a harmonic mean of 19.5. Their density-of-states mass, with all bands and valleys, is 12.9 mₑ. At the edge's own wavevector, the next band lies 0.16 eV lower. Among the states within 0.1 eV of the edge, that vertical distance falls to zero.", "The remaining notes are on the crystal's structure and ground state.", "Its volume ends 6% smaller than in the measured structure from which it began. The calculation leaves out thermal and zero-point expansion."], "on_the_method": {"known_error": "We have no test on crystals of molecules or on bands as narrow as its electrons' and holes', whose masses depend strongly on the functional, and whose real carriers often hop as small polarons."}}, "run_times": {"this_property": ["r²SCAN+rVV10 single point with band energies, 5 runs (66 atoms, 18 k-points): from 11 s (bands at 51 k-points) to 2.1 min (bands at 320 k-points) on 16 vCPUs, summing to 4.4 min.", "BoltzTraP2, band interpolation and Boltzmann transport (66 atoms, 4 bands, 158 irreducible k-points): 2 s on 4 vCPUs (AMD EPYC).", "Together these used 71 vCPU-minutes."]}}